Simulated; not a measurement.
{"material": "YH₂ on AlN(000-1)", "family": "contacts to nitride semiconductors", "design": {"semiconductor": "AlN", "face": "(000-1)", "contact": "YH2"}, "name": "YH₂ on AlN(000-1)", "semiconductor": "AlN", "semiconductor_face": "(000-1)", "contact": "YH2", "contact_structure": "relaxed from COD 9009050", "contact_space_group": "Fm-3m", "spin": "none, so any magnetic order is left out", "terminating_element": null, "segregated_element": null, "method": "Periodic cells of alternating semiconductor and contact, each with two interfaces and its own orientation of the contact, which takes the strain. The learned potential PET-MAD chose each cell's endings and arrangement. Our DFT code then relaxed all but the semiconductor's middle in r²SCAN (PAW, 480 eV). A barrier joins r²SCAN's Fermi level to the bulk's HSE06 band edges through the electrostatic potential in that middle, with spin–orbit coupling in the valence edge. It is the named face's, and the interface energy is the mean of that face's and the opposite one's. The interface energy is against the bulk semiconductor and the strained contact, whose strain energy is the learned potential's, at the chemical potentials given, which are in the middle of any range that is left free, and against the pure element for any added atoms. That with no reservoir has each cell at the potentials that favour it least, of those that the two crystals allow. A relaxation has settled once its forces are under 0.12 eV/Å and the next step promises under 0.03 eV, or once they are under 0.35 eV/Å and two steps have gained under 0.03 eV.", "check_against_measurements": {"summary": "This method failed its comparison with measurements on such contacts. Against published electron barriers of 13 contacts on GaN and AlN, it was 1.16 eV off (root mean square), though studies of n-type and p-type layers differ by more than that among themselves. Within one study, the difference between two contacts was 1.00 eV off, which is worse than the 0.42 eV of predicting none. AlGaN₂, BN, most compounds and interface energies are unchecked. That comparison came before the search was made to favour stoichiometric faces, and a rerun of most of its cases was still worse than predicting none. The calculated gaps of GaN and AlN are 3.15 and 5.61 eV, against a measured 3.43 (Liu et al., MRS Proceedings) and 6.02 (Physical Review B 82, 075208, 2010). So these values are this method's, and aren't known to be a real contact's.", "properties": {}}, "notes": ["with one cell, the barrier is that of the arrangement found, and another search could give a different one", "on this polar face the barrier is rough, as the potential's slope in the semiconductor's middle is followed in a straight line to the face", "every interface is clean and at 0 K; the search lets the outer 3 to 4 Å of each crystal mix, which for a reactive metal can take up most or all of the contact, as that may be only 11 Å thick", "the search is short and can miss the lowest arrangement, and the barriers have no image lowering or band bending", "the k-mesh is shifted to leave out the zone's centre, so states at a band's very edge aren't sampled; a negative barrier means that the Fermi level lies in the band, and its size is rough", "VASP supplied the band edges' small steps from the k-mesh to the true extrema, and the spin–orbit shift", "in choosing the cells, any more or less N than a stoichiometric face has was priced at whichever end of the semiconductor's range of chemical potentials favours it least", "the search could add or remove outer atoms, so the element that meets the contact needn't be the one that usually ends this face"], "electron_barrier_eV": 2.32, "hole_barrier_eV": 3.29, "hse06_band_gap_eV": 5.61, "interface_energy_J_per_m2": 1.39, "interface_energy_with_no_reservoir_J_per_m2": 1.39, "values_are": "means over the cells", "cells_without_a_result": 0, "barrier_standard_error_eV": 0.27, "barrier_standard_error_is": "from the 0.27 eV by which such a contact's cells usually scatter", "chemical_potentials_against_the_elements_eV": {"Al": -1.63, "N": -1.63, "Y": -1.22, "H": -0.61}, "cells": [{"contact_face": "(100)", "contact_strains_percent": [3.4, -0.5], "area_angstrom2": 41.8, "formula": "H30Al45N45Y15", "electron_barrier_eV": 2.32, "hole_barrier_eV": 3.29, "interface_energy_J_per_m2": 1.39, "rough_electron_barrier_at_the_opposite_face_eV": 1.41, "k_mesh": [6, 4, 1], "largest_force_eV_per_angstrom": 0.086, "relaxation_settled": true, "thickest_mixed_layer_angstrom": 0.0, "contact_atoms": 45, "contact_atoms_over_3.6_angstrom_from_the_semiconductors": 27, "structure_from_the_learned_potential": {"lattice_angstrom": [[4.659, 2.69, 0.0], [-6.212, 5.38, 0.0], [-1.739, 1.388, 35.641]], "species": ["H", "H", "H", "H", "H", "H", "Y", "Y", "Y", "H", "H", "H", "H", "H", "H", "Al", "Al", "Al", "Al", "Al", "N", "N", "N", "N", "N", "Al", "Al", "Al", "Al", "Al", "N", "N", "N", "N", "N", "Al", "Al", "Al", "Al", "Al", "N", "N", "N", "N", "N", "Al", "Al", "Al", "Al", "Al", "N", "N", "N", "N", "N", "Al", "Al", "Al", "Al", "Al", "N", "N", "N", "N", "N", "Al", "Al", "Al", "Al", "Al", "N", "N", "N", "N", "N", "Al", "Al", "Al", "Al", "Al", "N", "N", "N", "N", "N", "Al", "Al", "Al", "Al", "Al", "N", "N", "N", "N", "N", "Al", "Al", "Al", "Al", "Al", "N", "N", "N", "N", "N", "Y", "Y", "Y", "H", "H", "H", "H", "H", "H", "Y", "Y", "Y", "H", "H", "H", "H", "H", "H", "Y", "Y", "Y", "H", "H", "H", "H", "H", "H", "Y", "Y", "Y"], "cartesian_positions_angstrom": [[-0.483, 6.594, -14.434], [-2.809, 5.25, -14.439], [0.811, 4.354, -14.435], [-1.517, 3.01, -14.439], [-0.233, 0.767, -14.382], [2.1, 2.104, -14.383], [-3.334, 3.451, -13.191], [0.272, 2.601, -13.189], [-2.269, 6.998, -13.188], [-0.376, 6.421, -11.91], [0.72, 4.527, -11.913], [-1.537, 2.823, -11.893], [-2.983, 5.322, -11.894], [1.954, 2.374, -11.82], [-0.07, 0.5, -11.82], [0.001, 5.379, -10.343], [-1.55, 2.69, -10.173], [-3.103, 5.38, -10.172], [0.013, 0.04, -10.149], [1.595, 2.679, -10.149], [-3.119, 3.577, -9.71], [-1.549, 6.282, -9.689], [0.008, 3.585, -9.689], [3.11, 3.606, -9.63], [-4.638, 6.267, -9.63], [-3.116, 3.58, -7.734], [-1.546, 6.27, -7.732], [-0.001, 3.594, -7.732], [3.106, 3.592, -7.697], [-4.653, 6.272, -7.697], [-1.556, 2.7, -7.188], [-3.098, 5.371, -7.187], [0.001, 5.378, -7.183], [-1.552, 8.062, -7.181], [1.549, 2.692, -7.181], [-3.101, 5.376, -5.255], [-1.553, 2.694, -5.255], [0.001, 5.379, -5.254], [0.0, -0.004, -5.251], [1.55, 2.69, -5.251], [1.555, 0.894, -4.702], [-3.107, 3.585, -4.697], [-1.553, 6.274, -4.697], [3.105, 3.588, -4.702], [-0.001, 3.587, -4.697], [1.553, 0.897, -2.781], [-3.106, 3.586, -2.781], [-1.553, 6.276, -2.781], [3.106, 3.586, -2.781], [0.0, 3.586, -2.781], [-3.106, 5.38, -2.193], [-1.553, 2.69, -2.193], [0.0, 5.38, -2.193], [0.0, 0.0, -2.193], [1.553, 2.69, -2.193], [-3.106, 5.38, -0.294], [-1.553, 2.69, -0.294], [0.0, 5.38, -0.294], [0.0, 0.0, -0.294], [1.553, 2.69, -0.294], [1.553, 0.897, 0.294], [-3.106, 3.586, 0.294], [-1.553, 6.276, 0.294], [3.106, 3.586, 0.294], [0.0, 3.586, 0.294], [1.553, 0.897, 2.193], [-3.106, 3.586, 2.193], [-1.553, 6.276, 2.193], [3.106, 3.586, 2.193], [0.0, 3.586, 2.193], [-3.106, 5.38, 2.781], [-1.553, 2.69, 2.781], [0.0, 5.38, 2.781], [0.0, 0.0, 2.781], [1.553, 2.69, 2.781], [-3.102, 5.378, 4.668], [-1.555, 2.692, 4.668], [0.001, 5.383, 4.667], [0.001, -0.004, 4.668], [1.553, 2.689, 4.671], [1.556, 0.888, 5.276], [-3.108, 3.589, 5.295], [-1.551, 6.272, 5.295], [3.109, 3.588, 5.278], [-0.004, 3.593, 5.276], [-0.014, 3.601, 7.149], [-4.653, 6.257, 7.149], [3.103, 3.584, 7.152], [-3.105, 3.6, 7.179], [-1.542, 6.269, 7.179], [1.531, 2.677, 7.717], [-1.557, 2.691, 7.78], [-1.553, 8.064, 7.78], [0.018, 5.383, 7.827], [-3.095, 5.393, 7.827], [1.475, 2.644, 9.553], [-1.567, 2.644, 9.647], [4.612, 2.699, 9.646], [0.074, 5.385, 9.719], [-3.065, 5.44, 9.719], [3.023, 3.538, 10.226], [-0.003, 3.559, 10.358], [1.527, 0.907, 10.357], [-1.475, 6.288, 10.424], [-3.056, 3.648, 10.424], [-4.942, 4.791, 12.174], [-1.428, 4.084, 12.172], [2.097, 3.004, 12.254], [-1.964, 2.174, 13.367], [4.006, 2.597, 13.369], [0.331, 3.508, 13.473], [1.646, 1.225, 13.474], [-0.906, 5.754, 13.489], [-3.234, 4.41, 13.49], [-0.173, 1.693, 14.758], [-2.741, 6.196, 14.785], [0.889, 5.286, 14.786], [-0.923, 5.743, 16.056], [-1.962, 2.157, 16.046], [1.646, 1.256, 16.05], [0.354, 3.49, 16.051], [3.989, 2.604, 16.046], [-3.255, 4.399, 16.056], [-5.071, 4.842, 17.34], [-1.446, 3.944, 17.342], [2.171, 3.046, 17.337], [-3.261, 4.392, 18.628], [0.365, 3.498, 18.635], [3.987, 2.61, 18.627], [-1.966, 2.15, 18.634], [1.651, 1.258, 18.627], [-0.924, 5.738, 18.629], [-2.744, 6.186, 19.894], [0.886, 5.284, 19.914], [-0.158, 1.708, 19.914]]}, "structure_relaxed_in_r2scan": {"lattice_angstrom": [[4.659, 2.69, 0.0], [-6.212, 5.38, 0.0], [-1.777, 1.366, 35.659]], "species": ["H", "H", "H", "H", "H", "H", "Y", "Y", "Y", "H", "H", "H", "H", "H", "H", "Al", "Al", "Al", "Al", "Al", "N", "N", "N", "N", "N", "Al", "Al", "Al", "Al", "Al", "N", "N", "N", "N", "N", "Al", "Al", "Al", "Al", "Al", "N", "N", "N", "N", "N", "Al", "Al", "Al", "Al", "Al", "N", "N", "N", "N", "N", "Al", "Al", "Al", "Al", "Al", "N", "N", "N", "N", "N", "Al", "Al", "Al", "Al", "Al", "N", "N", "N", "N", "N", "Al", "Al", "Al", "Al", "Al", "N", "N", "N", "N", "N", "Al", "Al", "Al", "Al", "Al", "N", "N", "N", "N", "N", "Al", "Al", "Al", "Al", "Al", "N", "N", "N", "N", "N", "Y", "Y", "Y", "H", "H", "H", "H", "H", "H", "Y", "Y", "Y", "H", "H", "H", "H", "H", "H", "Y", "Y", "Y", "H", "H", "H", "H", "H", "H", "Y", "Y", "Y"], "cartesian_positions_angstrom": [[-0.462, 6.601, -14.463], [-2.804, 5.255, -14.461], [0.83, 4.366, -14.458], [-1.508, 3.012, -14.464], [-0.207, 0.773, -14.415], [2.121, 2.123, -14.418], [-3.327, 3.458, -13.234], [0.29, 2.615, -13.247], [-2.248, 7.009, -13.248], [-0.33, 6.494, -11.869], [0.803, 4.534, -11.869], [-1.507, 2.832, -11.899], [-2.958, 5.345, -11.898], [1.952, 2.356, -11.837], [-0.09, 0.509, -11.836], [0.017, 5.389, -10.42], [-1.546, 2.695, -10.215], [-3.098, 5.383, -10.215], [0.016, 0.033, -10.206], [1.589, 2.688, -10.208], [-3.109, 3.584, -9.694], [-1.544, 6.279, -9.682], [0.007, 3.593, -9.681], [3.11, 3.604, -9.632], [-4.641, 6.271, -9.632], [-3.116, 3.58, -7.775], [-1.545, 6.27, -7.771], [-0.002, 3.596, -7.771], [3.105, 3.592, -7.736], [-4.655, 6.273, -7.736], [-1.556, 2.699, -7.177], [-3.099, 5.373, -7.177], [0.001, 5.38, -7.173], [-1.554, 8.063, -7.171], [1.547, 2.692, -7.171], [-3.102, 5.376, -5.271], [-1.554, 2.695, -5.271], [0.0, 5.38, -5.27], [-0.001, -0.004, -5.267], [1.549, 2.691, -5.267], [1.554, 0.895, -4.687], [-3.107, 3.586, -4.682], [-1.553, 6.275, -4.682], [3.105, 3.588, -4.687], [-0.001, 3.587, -4.682], [1.553, 0.897, -2.781], [-3.106, 3.586, -2.781], [-1.553, 6.276, -2.781], [3.106, 3.586, -2.781], [0.0, 3.586, -2.781], [-3.106, 5.38, -2.193], [-1.553, 2.69, -2.193], [0.0, 5.38, -2.193], [0.0, 0.0, -2.193], [1.553, 2.69, -2.193], [-3.106, 5.38, -0.294], [-1.553, 2.69, -0.294], [0.0, 5.38, -0.294], [0.0, 0.0, -0.294], [1.553, 2.69, -0.294], [1.553, 0.897, 0.294], [-3.106, 3.586, 0.294], [-1.553, 6.276, 0.294], [3.106, 3.586, 0.294], [0.0, 3.586, 0.294], [1.553, 0.897, 2.193], [-3.106, 3.586, 2.193], [-1.553, 6.276, 2.193], [3.106, 3.586, 2.193], [0.0, 3.586, 2.193], [-3.106, 5.38, 2.781], [-1.553, 2.69, 2.781], [0.0, 5.38, 2.781], [0.0, 0.0, 2.781], [1.553, 2.69, 2.781], [-3.1, 5.379, 4.683], [-1.555, 2.693, 4.685], [0.003, 5.385, 4.683], [0.002, -0.003, 4.685], [1.553, 2.69, 4.687], [1.558, 0.89, 5.26], [-3.106, 3.591, 5.279], [-1.549, 6.274, 5.279], [3.109, 3.588, 5.263], [-0.003, 3.593, 5.26], [-0.01, 3.603, 7.159], [-4.65, 6.26, 7.159], [3.105, 3.586, 7.166], [-3.102, 3.602, 7.191], [-1.538, 6.271, 7.191], [1.534, 2.679, 7.693], [-1.552, 2.693, 7.745], [-1.549, 8.069, 7.746], [0.022, 5.382, 7.79], [-3.093, 5.397, 7.79], [1.483, 2.649, 9.555], [-1.557, 2.65, 9.642], [4.622, 2.706, 9.643], [0.072, 5.386, 9.722], [-3.065, 5.438, 9.722], [3.031, 3.544, 10.179], [-0.002, 3.564, 10.307], [1.533, 0.906, 10.309], [-1.473, 6.296, 10.345], [-3.048, 3.646, 10.344], [-4.998, 4.77, 12.208], [-1.473, 4.046, 12.207], [2.08, 2.995, 12.26], [-1.983, 2.158, 13.354], [3.982, 2.584, 13.36], [0.302, 3.494, 13.447], [1.623, 1.206, 13.444], [-0.94, 5.731, 13.469], [-3.272, 4.392, 13.47], [-0.193, 1.681, 14.764], [-2.77, 6.181, 14.788], [0.862, 5.269, 14.784], [-0.948, 5.727, 16.064], [-1.985, 2.14, 16.059], [1.621, 1.241, 16.061], [0.334, 3.475, 16.051], [3.966, 2.594, 16.05], [-3.281, 4.384, 16.055], [-5.094, 4.83, 17.335], [-1.469, 3.933, 17.331], [2.152, 3.036, 17.327], [-3.282, 4.377, 18.612], [0.345, 3.485, 18.613], [3.964, 2.596, 18.612], [-1.987, 2.14, 18.603], [1.63, 1.246, 18.602], [-0.948, 5.723, 18.606], [-2.768, 6.171, 19.891], [0.864, 5.274, 19.904], [-0.178, 1.697, 19.906]]}}], "run_times": ["structure search with the learned potential PET-MAD, 2 runs (111 to 135 atoms): 536 to 538 s each on 16 vCPUs (AMD EPYC).", "r²SCAN relaxation in our DFT code (135 atoms): 139 s on 16 vCPUs (Intel Xeon).", "r²SCAN single point in our DFT code (135 atoms): 219 s on 16 vCPUs (Intel Xeon)."]}